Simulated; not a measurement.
{"formula": "Fe2Ta2O7", "space_group": "C2/m", "property": "band gap", "method": {"name": "HSE06, without phonons or spin–orbit coupling, but for the values that name the coupling", "program": "dft", "known_error": "In our tests on 44 magnetic insulators of 3d metals, HSE06 missed the measured gap, mostly an edge of absorption, by 0.7 eV on average, and was usually too wide."}, "notes": ["Whether the gap is direct is judged in the zone of the magnetic cell, which is twice as large as the crystal's primitive cell and folds its bands.", "Excitations within a partly filled d shell can absorb light far below this gap.", "That is with the moments along c, and is only an estimate, since a magnet's band edges may be other states in the two methods.", "The remaining notes are on the crystal's structure and ground state.", "r²SCAN+U can choose the wrong magnetic order, or give one to a crystal that really has none."], "caution": "The crystal's structure or ground state is in some doubt; see the notes after the results.", "structure": {"cell": {"a": 6.547, "b": 8.994, "c": 5.28, "beta": 99.46}, "sites": [["Fe", "4g", 0, 0.3075, 0], ["Ta", "4i", 0.2593, 0, 0.3881], ["O", "2c", 0, 0, 0.5], ["O", "4i", 0.4333, 0, 0.7202], ["O", "8j", 0.2309, 0.1725, 0.1962]], "relaxed_in": "r²SCAN+U (U = 2.5 eV on Fe)", "starting_structure": "a calculated one from the Alexandria database"}, "values": {"band_gap_eV": 3.01, "gap_type": "indirect, but nearly direct", "least_direct_gap_eV": 3.02, "band_gap_with_spin_orbit_eV": 2.98, "sizes_of_the_largest_moments_within_atomic_spheres_μB": {"Fe": 3.46}}, "ground_state": {"method": "r²SCAN+U", "program": "dft", "energy_above_hull_meV_per_atom": 84, "band_gap_eV": 2.46, "band_gap_with_spin_orbit_eV": 2.43, "magnetic_order": "antiferromagnetic"}, "notes_on_the_results": {"notes": ["The gap with spin–orbit coupling is HSE06's, less the 0.03 eV that the coupling takes from the gap in r²SCAN+U on this structure.", "The remaining notes are on the crystal's structure and ground state.", "The lowest calculated mixture of competing phases rests on the fitted energy of Fe, with which that metal's compounds are usually off by 0.1 eV for each of its atoms, and seldom by over 0.3. Alloys and other metal-rich compounds of Fe are left out in r²SCAN+U, and one of them might lower the mixture."]}, "run_times": {"this_property": ["HSE06 single point with band energies (22 atoms, 30 k-points, bands at 5 k-points, spin-polarised): 62 s on 16 vCPUs (AMD EPYC)."]}}